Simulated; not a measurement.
{"formula": "WMo3Se2S6", "space_group": "P-6m2", "property": "electric field gradients and quadrupole couplings", "method": {"name": "r²SCAN+rVV10", "program": "dft", "known_error": "In our tests on 74 crystals, 83 quadrupole couplings of various elements lay typically 10% from the measured ones, and within 25% four times in five, though small ones can be far off."}, "notes": ["The gradients are for atoms at rest. Vzz is the tensor's principal value of largest size. A coupling is the size of eQVzz/h, for the isotope's tabulated quadrupole moment Q (Stone, IAEA, INDC(NDS)-0833, 2021). A site's number counts its element's sites in the structure's order.", "Spin–orbit coupling is left out, which can move the gradients at and beside W. In our tests it moved some heavy elements' by next to nothing, and Bi's in Bi₂Se₃ by over half.", "We haven't compared a gradient at W with measurement, so the known error doesn't cover it.", "The remaining notes are on the crystal's structure and ground state.", "With spin–orbit coupling a gap in r²SCAN+rVV10 is usually too narrow, so it needn't be nearer the real one than the gap without."], "caution": "The crystal's structure or ground state is in some doubt; see the notes after the results.", "structure": {"cell": {"a": 3.205, "c": 25.216}, "sites": [["W", "1a", 0, 0, 0], ["Mo", "1b", 0, 0, 0.5], ["Mo", "2h", "1/3", "2/3", 0.2545], ["Se", "2h", "1/3", "2/3", 0.0674], ["S", "2g", 0, 0, 0.1932], ["S", "2g", 0, 0, 0.3158], ["S", "2h", "1/3", "2/3", 0.4387]], "relaxed_in": "r²SCAN+rVV10", "starting_structure": "a calculated one from the Alexandria database"}, "values": {"sites": {"W": {"Vzz_1e21_V_per_m2": -13.7, "asymmetry": 0.0}, "Mo1": {"Vzz_1e21_V_per_m2": -8.17, "asymmetry": 0.0, "isotope": "95Mo", "quadrupole_coupling_size_MHz": 4.35, "highest_NQR_line_MHz": 1.3}, "Mo2": {"Vzz_1e21_V_per_m2": -8.16, "asymmetry": 0.0, "isotope": "95Mo", "quadrupole_coupling_size_MHz": 4.34, "highest_NQR_line_MHz": 1.3}, "Se": {"Vzz_1e21_V_per_m2": -6.77, "asymmetry": 0.0}, "S1": {"Vzz_1e21_V_per_m2": -5.62, "asymmetry": 0.0, "Vzz_axis": "along c", "isotope": "33S", "quadrupole_coupling_size_MHz": 9.43, "highest_NQR_line_MHz": 4.72}, "S2": {"Vzz_1e21_V_per_m2": -5.68, "asymmetry": 0.0, "Vzz_axis": "along c", "isotope": "33S", "quadrupole_coupling_size_MHz": 9.53, "highest_NQR_line_MHz": 4.76}, "S3": {"Vzz_1e21_V_per_m2": -5.67, "asymmetry": 0.0, "Vzz_axis": "along c", "isotope": "33S", "quadrupole_coupling_size_MHz": 9.52, "highest_NQR_line_MHz": 4.76}}}, "ground_state": {"method": "r²SCAN+rVV10", "program": "dft", "energy_above_hull_meV_per_atom": 26, "magnetic_order": "none"}, "notes_on_the_results": {"notes": ["By Löwdin's projections, S1's p orbital along the axis of Vzz holds 1.55 electrons, and the two across it 1.39 each on average; S2's p orbital along the axis of Vzz holds 1.55 electrons, and the two across it 1.39 each on average; S3's p orbital along the axis of Vzz holds 1.55 electrons, and the two across it 1.39 each on average. These counts move charge from anions to cations, so they compare only between sites with like neighbours, and to about 0.03 electron. In our tests an imbalance of under 0.2 electron followed the gradient poorly.", "The remaining notes are on the crystal's structure and ground state.", "The crystal's relaxation began in space group P3m1 with 12 atoms in the primitive cell, and ended within 0.03 Å of the higher symmetry of space group P-6m2.", "Another structure of this formula, one from the Materials Project in space group P3m1, lies 16 meV per atom below the crystal.", "At its size, the gap in r²SCAN+rVV10 is typically 20 to 40% too narrow, by our tests, and can be under half the real one."]}, "run_times": {"this_property": ["r²SCAN+rVV10 single point with electric field gradients (12 atoms, 288 k-points): 32 s on 4 vCPUs (AMD EPYC).", "r²SCAN+rVV10 single point (12 atoms, 288 k-points): 39 s on 4 vCPUs (AMD EPYC).", "Together these used 4.7 vCPU-minutes."]}}